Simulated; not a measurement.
{"formula": "KAgCdS2", "space_group": "P2/c", "property": "effective masses", "method": {"name": "r²SCAN+rVV10 without spin–orbit coupling or phonons, as the bare bands' conductivity masses, averaged over each edge's carriers at 300 K", "program": "The DFT code and BoltzTraP2 26.3.1", "known_error": "In our tests against HSE06 with spin–orbit coupling, r²SCAN's mean masses were 8% off for the electrons of 12 semiconductors and 13% off for the holes of nine, which were mostly too light."}, "notes": ["A carrier's mass is the harmonic mean over directions.", "The distance to the next band is the least at one k-point, among the states within 0.1 eV of the edge.", "Coordinates of k are in the reciprocal axes of the conventional cell.", "The remaining notes are on the crystal's structure and ground state.", "r²SCAN+rVV10 puts Cu's and Ag's filled d levels too high, so such a compound's gap is typically 0.6 to 1.1 eV too narrow, and can close."], "values": {"electron_mass_mₑ": 0.48, "electron_masses_by_direction_mₑ": {"at 10° from the normal to the bc plane": 0.32, "at 10° from c": 0.45, "along b": 1.1}, "electron_density_of_states_mass_mₑ": 0.61, "effective_density_of_conduction_states_at_300_K_per_cm3": 1.2e+19, "conduction_bottom_at": "Γ", "distance_to_the_next_conduction_band_eV": 0.38, "hole_mass_mₑ": 1.1, "hole_masses_by_direction_mₑ": {"at 8° from the normal to the bc plane": 0.63, "along b": 1.3, "at 8° from c": 2.3}, "hole_density_of_states_mass_mₑ": 1.2, "effective_density_of_valence_states_at_300_K_per_cm3": 3.2e+19, "valence_top_at": "zone-boundary point k = (0.5, 0.5, 0)", "distance_to_the_next_valence_band_eV": 0.33}, "structure": {"cell": {"a": 7.086, "b": 5.427, "c": 6.866, "beta": 104.84}, "sites": [["K", "2e", 0, 0.2901, 0.25], ["Ag", "2b", 0.5, 0.5, 0], ["Cd", "2f", 0.5, 0.9949, 0.25], ["S", "4g", 0.2582, 0.1941, 0.9387]], "relaxed_in": "r²SCAN+rVV10", "starting_structure": "a calculated one from the Alexandria database"}, "ground_state": {"method": "r²SCAN+rVV10", "program": "dft", "energy_above_hull_meV_per_atom": 27, "magnetic_order": "none"}, "run_times": {"this_property": ["r²SCAN+rVV10 single point with band energies, 6 runs (10 atoms, 40 k-points): from 6 s (bands at 256 k-points) to 17 s (bands at 320 k-points) on 16 vCPUs, summing to 66 s.", "BoltzTraP2, band interpolation and Boltzmann transport (10 atoms, 5 bands, 724 irreducible k-points): 23 s on 4 vCPUs (AMD EPYC).", "Together these used 19 vCPU-minutes."]}}